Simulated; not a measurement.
{"formula": "Ba2CdB6O12", "space_group": "R-3", "property": "surface energy and band edges", "of": {"face": "(1 0 -1 1)", "termination": "O, with O at 0.70 Å beneath it as cut"}, "method": {"name": "r²SCAN on a slab, with HSE06 for the band edges that are marked so", "program": "dft", "known_error": "In our tests on ten faces, ionisation energies were on average 0.4 eV off in HSE06 and 0.8 in r²SCAN, and up to 1.1 and 1.7 too low (MgO), and seven faces' affinities 0.3 and 0.4 eV off on average, and up to 0.9 and 1.2; the surface energy is untested."}, "notes": ["The band edges are the crystal's own, and leave out the face's states in the gap.", "The cut isn't flat, but goes round some atoms.", "The cut breaks 9.1 B–O (1.40 to 1.41 Å) and 4.6 Ba–O (2.82 Å) bonds per nm², for the two new faces together.", "The slab is bare and stoichiometric. A learned potential (PET-OMat) chose its cut and starting positions, from which r²SCAN relaxed it, with its middle held. A reconstruction may have been missed.", "The remaining notes are on the crystal's structure and ground state.", "The gap in r²SCAN is typically 20 to 30% too narrow, by our tests."], "caution": "Some of these results are doubtful; see the notes after them.", "values": {"surface_energy_J_per_m2": 0.61, "ionisation_energy_eV": 7.04, "electron_affinity_eV": 1.9, "ionisation_energy_hse06_eV": 7.86, "electron_affinity_hse06_eV": 1.61, "gap_at_face_eV": 4.58, "filled_surface_states_above_valence_top_eV": 0.56, "tensile_surface_stress_averaged_over_directions_N_per_m": -0.3, "outer_atoms_move_out_from_slab_middle_A": {"O": -1.03}}, "structure": {"cell": {"a": 7.161, "c": 17.268}, "sites": [["Ba", "6c", 0, 0, 0.2092], ["Cd", "3a", 0, 0, 0], ["B", "18f", 0.0478, 0.2187, 0.5861], ["O", "18f", 0.0008, 0.2488, 0.9141], ["O", "18f", 0.0455, 0.211, 0.4119]], "relaxed_in": "r²SCAN", "starting_structure": "a calculated one from the Materials Project", "slab": {"atoms": 63, "thickness_A": 17.5, "surface_cell": {"a": 7.16, "b": 7.09, "gamma": 120.3}}}, "ground_state": {"method": "r²SCAN", "program": "dft", "energy_above_hull_meV_per_atom": 0, "magnetic_order": "none"}, "notes_on_the_results": {"notes": ["Relaxing forms new B–O bonds of 1.41 Å in place of severed ones.", "It moves O atoms by up to 1.8 Å, so the values are of a face that has rearranged, and may no longer end as it was cut.", "The surface energy isn't converged with thickness: a thinner slab gives 0.56 J/m².", "The surface stress isn't converged with thickness: a thinner slab gives 0.0 N/m."]}, "run_times": {"this_property": ["The learned potential PET-OMat, first guess at the structure, which DFT may not use (21 atoms): 9 s on 4 vCPUs (AMD EPYC).", "The learned potential PET-OMat, screening and relaxations of candidate slabs, 4 runs: from 3.5 min (at most 128 atoms, 1 face) to 15 min (at most 128 atoms, 13 faces) on 16 vCPUs, summing to 32 min.", "r²SCAN relaxation in a fixed cell, 8 runs (cell with vacuum): from 11 s (42 atoms, 9 k-points, 7 steps) to 1.7 min (126 atoms, 6 k-points, 6 steps) on 16 vCPUs (AMD EPYC), summing to 6.4 min.", "r²SCAN single point, 9 runs: from 9 s (84 atoms, 2 k-points, cell with vacuum) to 44 s (126 atoms, 6 k-points, cell with vacuum) on 16 vCPUs, summing to 3.7 min.", "r²SCAN single point, 6 runs: from 12 s (21 atoms, 45 k-points) to 20 s (42 atoms, 9 k-points, cell with vacuum) on 4 vCPUs (AMD EPYC), summing to 91 s.", "r²SCAN single point with band energies, 4 runs (cell with vacuum): from 13 s (63 atoms, 9 k-points, bands at 8 k-points) to 1.9 min (126 atoms, 6 k-points, bands at 17 k-points) on 16 vCPUs, summing to 4.7 min.", "r²SCAN single point with band energies (21 atoms, 3×3×3 k-mesh, bands at 1 k-point): 4 s on 4 vCPUs (AMD EPYC).", "HSE06 single point with band energies (21 atoms, 3×3×3 k-mesh, bands at 1 k-point): 15 s on 16 vCPUs (AMD EPYC).", "HSE06 single point, 3 runs (cell with vacuum): from 20 s (42 atoms, 4 k-points) to 64 s (84 atoms, 2 k-points) on 16 vCPUs, summing to 1.9 min.", "Together these used 13 vCPU-hours.", "These runs were for 4 cuts of its faces together."]}}